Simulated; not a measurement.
{"formula": "Cs5Am2S4AtCl8", "space_group": "Immm", "property": "relaxed structure and formation energy", "method": {"name": "r²SCAN+rVV10", "program": "dft", "known_error": "On compounds of Pa to Cm in our tests, with or without rVV10, it missed over 50 measured formation enthalpies by 0.07 to 0.08 eV per atom and 147 volumes by 2.2% on average."}, "notes": ["DFT took every step of the relaxation. No distortion of lower symmetry was looked for, except any that an order of spins or orbitals brings, so the crystal may be unstable against one.", "The values with spin–orbit coupling rest on a further run, with no atom moved and the spins started along c. All the others leave it out. With Pa to Cm we haven't tested the coupling's effect on the formation energy against measurement, and it can differ much between functionals and between programs.", "The hull is built from a list of measured and predicted phases of these elements, in the same method. Most of those were relaxed by a learned potential and then loosely by DFT, which in a few left the potential's cell as it was.", "The density takes Am's mass number as 243.", "A label such as Cs1 counts that element's sites, in the structure's order.", "Our list of phases has no other structure of this formula, so none was compared.", "Nearly all the compounds of Am and At from which the hull is built are copies of like elements' compounds, so a missing competing phase is likelier than usual.", "Spin–orbit coupling, left out unless a result names it, is strong in At. In our r²SCAN tests it raised four astatides' formation energies by 0.2 eV per At atom, lowered KAtF₄'s by as much, and narrowed the astatides' gaps by up to 0.9 eV.", "A partly filled 5f shell has several states in r²SCAN, and a calculation can end in one that is up to 0.1 eV per atom above the lowest, with another gap and another ranking of the magnetic orders. In our tests against measurement, r²SCAN bound trivalent americium too weakly, by about 0.8 eV for each Am atom, and tetravalent by 0.4. So it can make americium divalent where it really isn't.", "The moments on americium are the spins alone, without the orbital moment. In trivalent americium, the usual kind, the orbital moment cancels the spin, so americium may really have no moment.", "Its gap is called direct or indirect in the zone of the magnetic cell, which is twice as large as the crystal's primitive cell and folds its bands. r²SCAN puts the filled 5f levels of americium too high and the empty ones too low, so the real gap may be much wider than r²SCAN's, as it was by 1.5 to 2 eV in our tests of three dioxides.", "Its band edges weren't searched for again with spin–orbit coupling, so its gap with that may be too wide. Its two gaps alone don't show whether spin–orbit coupling has inverted the bands.", "With spin–orbit coupling a gap in r²SCAN+rVV10 is usually too narrow, unless the bands are inverted, so it needn't be nearer the real one than the gap without.", "r²SCAN+rVV10 can choose the wrong magnetic order, or give one to a crystal that really has none."], "values": {"formation_energy_eV_per_atom": -1.907, "energy_above_hull_meV_per_atom": 38, "band_gap_eV": 0.62, "gap_is_direct": false, "least_direct_gap_eV": 0.63, "density_g_per_cm3": 4.34, "volume_Å3_per_atom": 33.94, "magnetic_order": "antiferromagnetic", "kind_of_order_is_decided_in_this_method": true, "net_moment_μB_per_formula_unit": 0.0, "formation_energy_with_spin_orbit_eV_per_atom": -1.916, "band_gap_with_spin_orbit_eV": 0.17, "dimensions_of_bonding": 3, "is_polar": false, "nearest_neighbours_Å": {"S–S": 2.01, "Am–Cl": 2.69, "Cs–Cl": 3.45, "Cs–At": 3.71}, "neighbours": {"Cs1": "4 Cl at 3.45 Å and 2 At at 3.71 Å [CsCl₄At₂ octahedron, angles 84 to 96°]", "Cs2": "7 Cl (3 at 3.46, 2 at 3.61 and 2 at 3.76 Å), 1 At at 3.86 Å and 2 S at 3.90 Å", "Am": "4 Cl (2 at 2.69 and 2 at 2.72 Å) and 4 S at 2.88 Å", "S": "1 S at 2.01 Å, 2 Am at 2.88 Å and 2 Cs at 3.90 Å", "At": "6 Cs (2 at 3.71 and 4 at 3.86 Å)", "Cl1 and Cl2": "1 Am at 2.69 to 2.72 Å and 4 Cs at 3.45 to 3.76 Å"}, "shortest_distances_of_other_pairs_Å": {"Am–Am": 3.95}, "lowest_mixture_of_other_formulas": [{"formula": "Cs3AmCl6", "space_group": "Pbcm", "share_of_atoms": 0.667, "formation_energy_eV_per_atom": -2.416, "structure_is_by_analogy": true}, {"formula": "S", "share_of_atoms": 0.133}, {"formula": "CsAt", "space_group": "Pm-3m", "share_of_atoms": 0.1, "formation_energy_eV_per_atom": -1.614, "structure_is_by_analogy": true}, {"formula": "AmS2", "space_group": "P2_1/c", "share_of_atoms": 0.1, "formation_energy_eV_per_atom": -1.724, "structure_is_by_analogy": true}], "energy_above_that_mixture_meV_per_atom": 38}, "structure": {"cell": {"a": 7.423, "b": 10.5, "c": 17.418}, "sites": [["Cs", "2a", 0, 0, 0], ["Cs", "8l", 0, 0.2622, 0.331], ["Am", "4j", 0.5, 0, 0.3866], ["S", "8n", 0.2483, 0.4044, 0], ["At", "2b", 0, 0.5, 0.5], ["Cl", "8l", 0, 0.2435, 0.133], ["Cl", "8m", 0.2509, 0, 0.2749]], "relaxed_in": "r²SCAN+rVV10", "before_relaxation": {"source": "a guess, made by putting other elements into another crystal's structure, with its cell estimated from like compounds, by learned potentials and a fit to DFT's volumes", "space_group": "Immm", "cell": {"a": 7.477, "b": 10.466, "c": 16.992}, "sites": [["Cs", "2a", 0, 0, 0], ["Cs", "8l", 0, 0.2601, 0.3365], ["Am", "4j", 0.5, 0, 0.3927], ["S", "8n", 0.2358, 0.405, 0], ["At", "2b", 0, 0.5, 0.5], ["Cl", "8l", 0, 0.2505, 0.1372], ["Cl", "8m", 0.2579, 0, 0.2831]]}}, "notes_on_the_results": {"notes": ["Through its 4 S and 4 Cl, Am shares a face with 1 Am. That count leaves out Cs and At.", "The formation energy is relative to bcc Cs, double hcp Am (antiferromagnetic in r²SCAN+rVV10, unlike the real metal), orthorhombic S₈, solid At₂ (a calculated form, as the solid has never been made) and Cl₂ molecules.", "The relaxed crystal is itself among the listed phases, one built by analogy with a form of Cs₅U₂S₄ICl₈.", "Astatine and americium have no stable isotopes, so this crystal is radioactive."]}, "run_times": {"relaxation_and_ground_state": ["r²SCAN+rVV10 single point (20 atoms, 16 k-points, spin-polarised): 3.9 min on 4 vCPUs (Intel Xeon).", "r²SCAN+rVV10 single point, 12 runs (spin-polarised): from 23 s (20 atoms, 32 k-points, light settings) to 5.6 min (40 atoms, 48 k-points) on 16 vCPUs, summing to 22 min.", "r²SCAN+rVV10 relaxation, 2 runs (spin-polarised): 6.7 min (40 atoms, 18 k-points, 5 steps) and 8.6 min (20 atoms, 32 k-points, 10 steps) on 16 vCPUs (Intel Xeon).", "r²SCAN+rVV10 single point with band energies, 3 runs (40 atoms, spin-polarised): from 2.4 min (48 k-points, bands at 37 k-points) to 3.0 min (48 k-points, bands at 56 k-points) on 16 vCPUs, summing to 8.2 min.", "r²SCAN+rVV10+SOC single point with band energies (40 atoms, 12 k-points, bands at 11 k-points): 13 min on 16 vCPUs (AMD EPYC).", "Together these used 16 vCPU-hours."]}}